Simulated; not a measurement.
{"formula": "TaFeSi", "space_group": "P2_1/m", "property": "orbital make-up of the electronic states", "method": {"name": "r²SCAN, with Löwdin's projections of the states", "program": "our DFT code", "known_error": "In our tests on 61 crystals, our DFT code and VASP agreed within 0.05 eV on a centre and 1 point on a share nine times in ten, but another choice of orbitals often changes a share by 10 to 60% of itself, and typically moves a centre by 0.1 eV, or by 0.3 for an early metal's d and 0.7 for a metal's p."}, "notes": ["Our DFT code projects the states on free atoms' orbitals, made orthogonal by Löwdin's method, and our own script averages over energy, so counts and shares are approximate.", "A shell's centre is the mean energy of the middle 80% of its filled states, over all its element's atoms, and its marks are the means around their 10% and 90% points. Its count includes its share of the bonds, so a formally empty shell has one too.", "Energies are from the Fermi level, and states are counted down to −12 eV, or −17 for Ta 5d and Si 3p. A shell may have gaps between its marks, so its centre is a mean and needn't be a level. Weight in a distant band can pull a mark far out, and the centre too.", "Densities of states are of both spins, and are converged to about 5%, except beside narrow peaks and in dips. Those at the Fermi level are averaged over about 0.1 eV, so beside a steep edge they take in its tail.", "The rest of the states lies in shells that aren't named, such as most elements' outer s, or in no orbital, as between the atoms. Most metals' empty p shells aren't projected on, so their neighbours' counts and shares take in part of that weight.", "These states are calculated without spin–orbit coupling, which would split Ta 5d.", "The remaining notes are on the crystal's structure and ground state.", "r²SCAN puts the magnetic metals Cr, Fe and Co too low in energy beside many of their compounds, so one that has been made can seem unstable, most of all where that element is among its competing phases.", "r²SCAN can give a metal moments that are too large, or that the real one lacks, and can choose the wrong order."], "caution": "The crystal's structure or ground state is in some doubt; see the notes after the results.", "structure": {"cell": {"a": 6.39, "b": 3.496, "c": 10.958, "beta": 90.46}, "sites": [["Ta", "2e", 0.0277, 0.25, 0.2123], ["Ta", "2e", 0.5305, 0.25, 0.1161], ["Ta", "2e", 0.645, 0.25, 0.419], ["Fe", "2e", 0.0097, 0.25, 0.5879], ["Fe", "2e", 0.1363, 0.25, 0.9551], ["Fe", "2e", 0.638, 0.25, 0.7046], ["Si", "2e", 0.237, 0.25, 0.4169], ["Si", "2e", 0.2688, 0.25, 0.7501], ["Si", "2e", 0.7647, 0.25, 0.9165]], "relaxed_in": "r²SCAN", "starting_structure": "a calculated one from the Alexandria database"}, "values": {"filled_shells": {"Ta 5d": {"electrons_per_atom": 4.2, "centre_eV": -3.09, "lower_mark_eV": -7.0, "upper_mark_eV": -0.8}, "Fe 3d": {"electrons_per_atom": 6.8, "centre_eV": -2.74, "lower_mark_eV": -4.8, "upper_mark_eV": -0.9}, "Si 3p": {"electrons_per_atom": 3.1, "centre_eV": -4.37, "lower_mark_eV": -6.7, "upper_mark_eV": -1.9}}, "states_at_the_fermi_level_per_eV_per_atom": 0.51, "mean_states_per_eV_per_atom_in_ranges_from_the_fermi_level": {"−1.5 to 0 eV": 0.57, "−0.3 to 0 eV": 0.38, "0 to 0.3 eV": 0.56, "0 to 1.5 eV": 0.7}, "shares_at_the_fermi_level_percent": {"Fe 3d": 50, "Ta 5d": 37, "Si 3p": 7, "the rest": 5}, "states_at_the_fermi_level_per_eV_per_atom_of_its_element": {"Ta 5d": 0.57, "Fe 3d": 0.77, "Si 3p": 0.11}}, "ground_state": {"method": "r²SCAN", "program": "our DFT code", "energy_above_hull_meV_per_atom": 13, "magnetic_order": "antiferromagnetic"}, "notes_on_the_results": {"notes": ["Within 1.5 eV of the Fermi level the density of states, per eV and atom and averaged over about 0.1 eV, is highest (0.86) at +1.10 eV. Within 1.5 eV of the Fermi level it is lowest (0.35) at −0.20 eV.", "The remaining notes are on the crystal's structure and ground state.", "The crystal lies 13 meV per atom above another structure of this formula, one from the Materials Project in space group Pnma."]}, "run_times": {"this_property": ["Our DFT code, r²SCAN single point with density of states (36 atoms, 120 k-points, 684-point k-mesh for the density of states, spin-polarised): 5.6 min on 16 vCPUs (Intel Xeon)."]}}